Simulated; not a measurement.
{"formula": "Ba5Y", "space_group": "P4/mmm", "property": "magnetic moments under pressure", "method": {"name": "r²SCAN, from cells of slightly less and more volume with the shape and atoms relaxed, at 0 K", "program": "dft", "known_error": "In our tests of r²SCAN on three strongly magnetic metals, the net moment's fall with pressure was within 12% of the measured one in two of them, but three times too small in YFe₂, and in 29 crystals whose d ln m/d ln V was 1 or more, another meta-GGA found no magnetic order in half, and typically differed by a factor of two in the rest."}, "notes": ["The remaining notes are on the crystal's structure and ground state.", "r²SCAN can give a metal moments that are too large, or that the real one lacks, and can choose the wrong order."], "caution": "The crystal's structure or ground state is in some doubt; see the notes after the results.", "structure": {"cell": {"a": 4.32, "c": 19.178}, "sites": [["Ba", "1a", 0, 0, 0], ["Ba", "2g", 0, 0, 0.3677], ["Ba", "2h", 0.5, 0.5, 0.1826], ["Y", "1d", 0.5, 0.5, 0.5]], "relaxed_in": "r²SCAN", "starting_structure": "a calculated one from the Alexandria database"}, "values": {"log_moment_slope_with_log_volume": 0.14, "hydrostatic_bulk_modulus_GPa": 9.9}, "ground_state": {"method": "r²SCAN", "program": "dft", "energy_above_hull_meV_per_atom": 114, "magnetic_order": "ferromagnetic", "kind_of_order_is_decided_in_this_method": false}, "notes_on_the_results": {"notes": ["With 2% less and more volume (steps of 0.02 in ln V), and the shape and atoms relaxed, in the same magnetic order, the pressure changes by +0.20 and −0.19 GPa, which is a bulk modulus of 9.9 GPa. Each 1% of volume changes a by 0.35% and c by 0.29%.", "The integral of the spin density's size, which is 0.73 μB per atom, changes by −0.27% when squeezed and by +0.28% when stretched, so d ln m/d ln V is 0.14. The net moment changes by −0.017 and +0.018 μB per formula unit.", "The remaining notes are on the crystal's structure and ground state.", "The magnetic order is undecided, since the lowest states are too close to rank with confidence.", "A distortion to a lower symmetry shifts atoms by up to 0.08 Å, which is averaged out in the structure that is given."]}, "run_times": {"this_property": ["r²SCAN relaxation in a fixed cell, 5 runs (24 atoms, 128 k-points, spin-polarised): from 90 s (1 step) to 5.7 min (2 steps) on 16 vCPUs, summing to 16 min."]}}